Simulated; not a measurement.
{"formula": "Ba8Au2O", "space_group": "C2/m", "property": "Mössbauer parameters", "of": {"nucleus": "197Au"}, "method": {"name": "r²SCAN+rVV10", "program": "dft", "known_error": "In our tests on ten salts, and no alloy, its splittings missed the measured ones by 0.4 mm/s on average, and by as much where they were small."}, "notes": ["The parameters are for atoms at rest. They are calculated with harder PAW data than usual. Velocities are for the γ ray of 77.3 keV.", "The hyperfine field rests on the calculated magnetic order, leaves out its orbital and dipolar parts, which can be as large, and isn't given as a value. It has hardly been tested at this nucleus, and may be several times off.", "Spin–orbit coupling is left out, which can move the gradients at and beside Au. In our tests it moved some heavy elements' by next to nothing, and Bi's in Bi₂Se₃ by over half.", "The line was fitted to shifts from −1.47 to +2.45 mm/s, so one outside that range may be further off.", "The remaining notes are on the crystal's structure and ground state.", "r²SCAN+rVV10 can give a metal moments that are too large, or that the real one lacks, and can choose the wrong order."], "caution": "Some of these results are doubtful; see the notes after them.", "structure": {"cell": {"a": 15.217, "b": 7.906, "c": 8.125, "beta": 91.02}, "sites": [["Ba", "4i", 0.1963, 0, 0.9114], ["Ba", "4i", 0.2998, 0, 0.408], ["Ba", "8j", 0.0301, 0.2325, 0.2323], ["Au", "4i", 0.1063, 0, 0.5468], ["O", "2a", 0, 0, 0]], "relaxed_in": "r²SCAN+rVV10", "starting_structure": "a calculated one from the Alexandria database"}, "values": {"sites": {"Au": {"isomer_shift_mm_per_s": null, "quadrupole_splitting_mm_per_s": null, "contact_hyperfine_field_T": null}}}, "ground_state": {"method": "r²SCAN+rVV10", "program": "dft", "energy_above_hull_meV_per_atom": 65, "magnetic_order": "ferromagnetic", "kind_of_order_is_decided_in_this_method": false}, "notes_on_the_results": {"notes": ["At Au the isomer shift comes out as +7.56 mm/s.", "At Au the quadrupole splitting comes out as 1.61 mm/s in size. That isn't given as a value, since a coarser mesh of k-points changes it by 0.49 mm/s.", "At Au the calculation gives a contact hyperfine field of +37.9 T, counted as positive along the crystal's net spin moment.", "The isomer shift is against a source in Pt, from the density at the nucleus by a straight line that is fitted to the measured shifts of 12 sites. It misses those by nearly a fifth of their range, so the shift isn't given as a value.", "The remaining notes are on the crystal's structure and ground state.", "The magnetic order is undecided, since a rougher run with opposed spins, which are slight within the atomic spheres, ended near or below parallel spins and wasn't followed up."]}, "run_times": {"this_property": ["r²SCAN+rVV10 single point with electric field gradients, 2 runs (11 atoms, spin-polarised, 800 eV cutoff): 9.7 min (200 k-points) and 47 min (448 k-points) on 32 vCPUs."]}}